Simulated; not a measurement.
{"formula": "Ni12IrZn3", "space_group": "P4/mmm", "property": "orbital make-up of the electronic states", "method": {"name": "r²SCAN, with Löwdin's projections of the states", "program": "our DFT code", "known_error": "In our tests on 61 crystals, our DFT code and VASP agreed within 0.05 eV on a centre and 1 point on a share nine times in ten, but another choice of orbitals often changes a share by 10 to 60% of itself, and typically moves a centre by 0.1 eV, or by 0.3 for an early metal's d and 0.7 for a metal's p."}, "notes": ["Our DFT code projects the states on free atoms' orbitals, made orthogonal by Löwdin's method, and our own script averages over energy, so counts and shares are approximate.", "A shell's centre is the mean energy of the middle 80% of its filled states, over all its element's atoms, and its marks are the means around their 10% and 90% points. Its count includes its share of the bonds, so a formally empty shell has one too.", "In our tests against measurement (in arXiv:1505.05245 and arXiv:2007.11150), r²SCAN put the d states of Zn and Cd 1.6 to 3.2 eV too high.", "Energies are from the Fermi level, and states are counted down to −12 eV, or −17 for Zn 3d. A shell may have gaps between its marks, so its centre is a mean and needn't be a level. Weight in a distant band can pull a mark far out, and the centre too.", "Densities of states are of both spins, and are converged to about 5%, except beside narrow peaks and in dips. Those at the Fermi level are averaged over about 0.1 eV, so beside a steep edge they take in its tail.", "The rest of the states lies in shells that aren't named, such as most elements' outer s, or in no orbital, as between the atoms. Most metals' empty p shells aren't projected on, so their neighbours' counts and shares take in part of that weight.", "These states are calculated without spin–orbit coupling, which would split Ir 5d.", "The remaining notes are on the crystal's structure and ground state.", "The magnetic orders were compared without spin–orbit coupling, which is strong on Ir, and can change which is lowest.", "r²SCAN can give a metal moments that are too large, or that the real one lacks, and can choose the wrong order."], "values": {"filled_shells": {"Ni 3d": {"electrons_per_atom": 8.9, "centre_eV": -2.02, "lower_mark_eV": -4.0, "upper_mark_eV": -0.7}, "Ir 5d": {"electrons_per_atom": 8.1, "centre_eV": -3.7, "lower_mark_eV": -5.8, "upper_mark_eV": -0.7}, "Zn 3d": {"electrons_per_atom": 10.0, "centre_eV": -7.32, "lower_mark_eV": -7.6, "upper_mark_eV": -6.6}}, "states_at_the_fermi_level_per_eV_per_atom": 0.78, "mean_states_per_eV_per_atom_in_ranges_from_the_fermi_level": {"−1.5 to 0 eV": 1.84, "−0.3 to 0 eV": 0.68, "0 to 0.3 eV": 0.85, "0 to 1.5 eV": 0.54}, "shares_at_the_fermi_level_percent": {"Ni 3d": 78, "Ir 5d": 8, "the rest": 14}, "states_at_the_fermi_level_per_eV_per_atom_of_its_element": {"Ni 3d": 0.8, "Ir 5d": 0.97, "Zn 3d": 0.019}}, "structure": {"cell": {"a": 3.563, "c": 14.061}, "sites": [["Ni", "1a", 0, 0, 0], ["Ni", "1b", 0, 0, 0.5], ["Ni", "2g", 0, 0, 0.2514], ["Ni", "4i", 0, 0.5, 0.1272], ["Ni", "4i", 0, 0.5, 0.376], ["Ir", "1c", 0.5, 0.5, 0], ["Zn", "1d", 0.5, 0.5, 0.5], ["Zn", "2h", 0.5, 0.5, 0.2537]], "relaxed_in": "r²SCAN", "starting_structure": "a calculated one from the Alexandria database"}, "ground_state": {"method": "r²SCAN", "program": "our DFT code", "energy_above_hull_meV_per_atom": 15, "magnetic_order": "ferromagnetic"}, "notes_on_the_results": {"notes": ["Within 1.5 eV of the Fermi level the density of states, per eV and atom and averaged over about 0.1 eV, is highest (2.49) at −0.95 eV. Within 1.5 eV of the Fermi level it is lowest (0.31) at the upper end of that range."]}, "run_times": {"this_property": ["Our DFT code, r²SCAN single point with density of states (16 atoms, 300 k-points, 1,620-point k-mesh for the density of states, spin-polarised): 62 s on 16 vCPUs (AMD EPYC)."]}}